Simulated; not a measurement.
{"formula": "Ag2SbPS4", "space_group": "Cm", "property": "elastic stiffness", "method": {"name": "r²SCAN, from the stresses under strains of about 1% with the atoms relaxed, at 0 K", "program": "dft", "known_error": "In our tests of r²SCAN on semiconductors and insulators without moments, the bulk modulus was typically 6% from the measured one (167 crystals), and the shear modulus 4%, mostly too high (57)."}, "notes": ["The constants are the independent ones, in Voigt's notation, with x along a and y in the plane of a and b.", "The values leave out spin–orbit coupling.", "The remaining notes are on the crystal's structure and ground state.", "r²SCAN puts Cu's and Ag's filled d levels too high, so such a compound's gap is typically 0.6 to 1.1 eV too narrow, and can close."], "caution": "Some of these results are doubtful; see the notes after them.", "structure": {"cell": {"a": 11.974, "b": 7.277, "c": 9.478, "beta": 115.66}, "sites": [["Ag", "2a", 0, 0, 0], ["Ag", "2a", 0.5009, 0, 0.2618], ["Ag", "4b", 0.2141, 0.2974, 0.0863], ["Sb", "4b", 0.342, 0.2543, 0.6052], ["P", "2a", 0.0246, 0, 0.4116], ["P", "2a", 0.4226, 0, 0.9829], ["S", "2a", 0.1238, 0, 0.2771], ["S", "2a", 0.5519, 0, 0.8869], ["S", "2a", 0.6827, 0, 0.5262], ["S", "2a", 0.9996, 0, 0.7329], ["S", "4b", 0.3139, 0.2325, 0.8827], ["S", "4b", 0.3964, 0.2749, 0.3448]], "relaxed_in": "r²SCAN", "starting_structure": "a calculated one from the Alexandria database"}, "values": {"bulk_modulus_GPa": null, "shear_modulus_GPa": null, "young_modulus_GPa": null, "poisson_ratio": null, "elastically_stable": null, "elastic_constants_GPa": {"C11": 26.9, "C12": 14.0, "C13": 23.9, "C22": 45.3, "C23": 15.6, "C33": 73.5, "C44": 0.5, "C55": 10.1, "C66": 13.3, "C15": 5.6, "C25": 1.2, "C35": -4.1, "C46": -1.6}, "density_g_per_cm3": 4.43}, "ground_state": {"method": "r²SCAN", "program": "dft", "energy_above_hull_meV_per_atom": 71, "magnetic_order": "none"}, "notes_on_the_results": {"notes": ["Hill's mean would give a bulk modulus of 24.6 GPa and a shear modulus of 6.2 GPa. Those may be far off, and don't count as results, since a strain in the proportions ε₄ = 1, ε₆ = 0.1 costs too little to tell whether the crystal is mechanically stable.", "The remaining notes are on the crystal's structure and ground state.", "Started from a learned potential's guess instead, DFT relaxes the crystal into another form, with space group Cm and 23.04 Å³ per atom, which is 4 meV per atom lower."]}, "run_times": {"this_property": ["r²SCAN relaxation in a fixed cell for the elastic constants, 9 runs (16 atoms, 48 k-points): from 21 s (5 steps) to 65 s (11 steps) on 16 vCPUs (AMD EPYC), summing to 6.3 min."]}}